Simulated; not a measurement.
{"step": "cyclo[CCHCHCHCH]* → cyclo[CCCHCHCH]* + H*", "covered_by": "Pt*, 20 in the cell, or 12.7 a nm²", "face": "PtSi(011)", "about": "Part of a network of reactions for the thermal atomic layer deposition of PtSi on itself. The slab was cut from the crystal at rev-vdW-DF2's lattice (a = 5.657, b = 3.626, c = 5.967 Å), and is 8.2 Å thick, with its lowest 50% of atoms held and Si outermost. In rev-vdW-DF2 it had the lowest surface energy of 37 endings of 9 low-index faces that aren't polar, each in its smallest cell, at chemical potentials midway between those of the film's equilibria with its two neighbouring solids. In rev-vdW-DF2's tests of this slab with Cl, CO and an adatom, a finer k-mesh than the energies' moved an energy of adsorption by up to 0.02 eV (1.4%), and more held layers by 0.11 eV (9.7%), where the percentages are of those energies' mean size.", "method": "Plane-wave PAW DFT in our DFT code. rev-vdW-DF2 made the structures and vibrations, from starts that learned potentials proposed, and r²SCAN+rVV10, optB88-vdW and RPBE are single points on those structures. optB88-vdW is close kin to rev-vdW-DF2, so their agreement shows little. RPBE has no dispersion, so it binds large fragments too weakly, to the slab and to each other. A star marks what is adsorbed. Energies are electronic, with no zero-point energy unless they say so. PET-MAD ran with D3 dispersion. The slab is Pt48Si48, with its lowest 48 atoms held, in a cell of 1.58 nm² by 27.5 Å, with a dipole correction. Its k-mesh is 2×2 shifted for structures and 2×2 shifted for energies, which are extrapolated from a Gaussian smearing of 0.2 eV. Each energy had a search for lower electronic states. rev-vdW-DF2's also tested for a magnet, and the other methods have spin only where it found one. In a bond or a structure the slab's atoms are marked (s) and the layer's (l), and z is from the slab's highest atom under the layer alone. Atoms count as bonded within 1.22 times the sum of their covalent radii plus 0.1 Å, and hollows of different stacking aren't told apart. Wavenumbers are with the slab held still, so by the reduced mass the stretch of a bond to one of its atoms is too low, by up to about half where that atom is much the lighter. The layer is held still too, so the stretch of a heavy atom's bond to one of its light atoms can be several times too low. The layer serves as the surface. Its atoms stay near their places in the lowest arrangement found in which all touch the slab, and none of the slab's moves by over about 1.8 Å. Each energy is taken against that layer alone. Whatever the equation names is added to the whole layer. Whether such a layer would form, or last at a process's temperature, isn't tested here. Each reactant and product is at its lowest found, in a cell of its own with the whole layer.", "the_layer_alone_in_rev-vdW-DF2": {"copies_by_their_bonds": {"Pt to 1 Pt and 2 Si": 8, "Pt to 2 Pt and 2 Si": 4, "Pt to 1 Pt and 1 Si": 4, "Pt to 3 Pt and 2 Si": 4}, "contacts_of_bonding_length_between_copies": {"Pt–Pt": 40}, "it_rebuilds_the_face": "It moves atoms of the slab by up to about 1.8 Å."}, "search": "The learned potential PET-MAD began 18 scans and 40 guesses with the bonds half made, and refined the lowest. DFT tried 3 of its lowest paths, and a lower one may exist. Moves between sites are taken to be faster than the step.", "known_errors": ["Against 15 barriers of small molecules on Ru, Rh, Ir and NiAl, derived from measurements (three are those of functionals that match molecular beams, one of them RPBE), the mean absolute error was 0.41 eV (46% of the mean size) in rev-vdW-DF2, 0.50 (55%) in r²SCAN+rVV10, 0.35 (39%) in optB88-vdW and 0.16 (18%) in RPBE. On average rev-vdW-DF2 put the 7 from the gas 0.56 eV (77%) too low, the 5 splittings on the surface 0.29 eV (31%) too low and the 3 recombinations 0.28 eV (22%) too high. In rev-vdW-DF2, 29 differences between them of over 0.2 eV (0.87 on average) were 58% off, and 86% had the right sign. So rev-vdW-DF2 missed our pass mark (0.2 eV and 25%, with differences under 50% off and 85% right in sign). RPBE met it. Trends between faces are barely tested. No measured case had a halogen, a precursor or a large ligand, or was on Mo or a silicide.", "That check is of clean faces. Among spectators only two values were checked, water's binding among O on Ru and CO's barrier to burning among O on Rh (with 0.44 of a layer, against the measured 0.5), and the mean absolute error was 0.18 eV (20% of the mean size) in rev-vdW-DF2, 0.33 (37%) in r²SCAN+rVV10, 0.18 (21%) in optB88-vdW and 0.27 (30%) in RPBE. These are too few for a pass.", "A lower arrangement may exist. A fragment that is no step's reactant has seldom had such a start.", "Of 161 random states and tops on covered faces, a search twice as long from another seed found one lower by over 0.1 eV for 29 (18%), by 1.12 eV at most, and only a higher one for 25. It found one for 1 of the 2 that had none.", "In 14 random cases with no spin in the narrower cells, VASP's r²SCAN+rVV10 gave the saddles' heights over their two ends within 0.008 eV of this program's on average (1.0% of their mean size), and 0.04 eV at worst."], "outcome": "The top is a saddle that was converged on DFT's forces, with a negative curvature along its mode. DFT relaxations from its two sides gave the structures before and after it. Those could stop at 0.05 eV/Å, so either may be a shelf and no true minimum.", "top_above_the_reactants_eV": {"covered": {"rev-vdW-DF2": 1.08, "r²SCAN+rVV10": 0.94, "optB88-vdW": 1.04, "RPBE": 1.03, "range": "0.14 eV, 14% of their mean size (0.14 eV without RPBE)"}, "clean": {"rev-vdW-DF2": 1.33, "r²SCAN+rVV10": 1.39, "optB88-vdW": 1.39, "RPBE": 1.26}}, "top_above_the_products_eV": {"covered": {"rev-vdW-DF2": 0.79, "r²SCAN+rVV10": 0.66, "optB88-vdW": 0.69, "RPBE": 0.74, "range": "0.13 eV, 18% of their mean size (0.13 eV without RPBE)"}, "clean": {"rev-vdW-DF2": 1.25, "r²SCAN+rVV10": 1.44, "optB88-vdW": 1.31, "RPBE": 1.32}}, "reaction_energy_eV": {"covered": {"rev-vdW-DF2": 0.29, "r²SCAN+rVV10": 0.28, "optB88-vdW": 0.35, "RPBE": 0.29, "range": "0.07 eV, 23% of their mean size (0.07 eV without RPBE)", "signs": "agree"}, "clean": {"rev-vdW-DF2": 0.07, "r²SCAN+rVV10": -0.05, "optB88-vdW": 0.07, "RPBE": -0.06}}, "rise_of_the_top_from_the_clean_face_eV": {"r²SCAN+rVV10": -0.35, "optB88-vdW": -0.05, "RPBE": 0.42, "signs": "differ, but only by RPBE's"}, "rates": {"about": "By transition-state theory, at kT/h over the highest in free energy of the top and the two sides, with no tunnelling, diffusion or count of equivalent paths. Where two fragments meet, a constant is per site, and is to be multiplied by both coverages. The adsorbate's atoms vibrate harmonically on a rigid slab, with imaginary modes and those under 50 cm⁻¹ raised to that, which understates the entropy of what is loosely bound. They leave out the layer's own vibrations and the entropy of its arrangements.", "°C": [200, 300, 400], "forward": {"rev-vdW-DF2_zero_point_change_to_the_top_eV": -0.15, "rev-vdW-DF2_prefactor_over_the_top_at_300_°C_per_s": "1.0e+13", "log10_rate_constant_per_s": {"rev-vdW-DF2": [3.0, 4.9, 6.1], "r²SCAN+rVV10": [4.5, 6.0, 7.2], "optB88-vdW": [3.4, 5.2, 6.4], "RPBE": [3.6, 5.3, 6.5], "range": [1.5, 1.1, 1.1], "range_without_RPBE": [1.5, 1.1, 1.1]}}, "backward": {"rev-vdW-DF2_zero_point_change_to_the_top_eV": -0.02, "rev-vdW-DF2_prefactor_over_the_top_at_300_°C_per_s": "6.5e+12", "log10_rate_constant_per_s": {"rev-vdW-DF2": [4.6, 6.1, 7.1], "r²SCAN+rVV10": [5.9, 7.2, 8.0], "optB88-vdW": [5.6, 6.9, 7.8], "RPBE": [5.1, 6.5, 7.4], "range": [1.3, 1.1, 0.9], "range_without_RPBE": [1.3, 1.1, 0.9]}}}, "in_rev-vdW-DF2": {"apart": {"cyclo[CCHCHCHCH]*": "C to 2 Pt; C to 1 Pt (×4)", "cyclo[CCCHCHCH]*": "C to 2 Pt (×2); C to 1 Pt", "H*": "H to 2 Pt"}, "along_the_path": {"before": {"eV_against_the_top_on_the_structures_mesh": -1.01, "parting_C8–H9_Å": 1.1, "bonded": "C to 2 Pt; C to 1 Pt (×3)"}, "top": {"eV_against_the_top_on_the_structures_mesh": 0.0, "parting_C8–H9_Å": 1.62, "bonded": "C to 2 Pt (×2); C to 1 Pt (×2); H to 1 Pt"}, "after": {"eV_against_the_top_on_the_structures_mesh": -0.62, "parting_C8–H9_Å": 3.24, "bonded": "C to 2 Pt (×2); C to 1 Pt (×2); H to 2 Pt"}}, "at_the_top": {"bonds_to_the_slab_Å": {"C1–Pt(l)": [2.05, 2.23], "C2–Pt(l)": [2.27], "C6–Pt(l)": [2.37], "C8–Pt(l)": [2.17, 2.21], "H9–Pt(l)": [1.63]}, "own_bonds_Å": {"C1–C2": 1.45, "C2–H3": 1.09, "C2–C4": 1.46, "C4–H5": 1.09, "C4–C6": 1.41, "C6–H7": 1.09, "C1–C8": 1.48, "C6–C8": 1.49}, "bader_charge_e": -0.26, "bader_charges_e": {"C1": -0.16, "C2": -0.06, "H3": 0.07, "C4": -0.07, "H5": 0.08, "C6": -0.08, "H7": 0.08, "C8": -0.17, "H9": 0.05}, "work_function_eV": {"the_layer_alone": 5.52, "with_it": 5.01}, "wavenumbers_cm-1": "844i 153 184 253 286 307 347 497 557 591 719 777 804 814 854 957 1000 1033 1076 1143 1260 1298 1374 1888 3092 3107 3123", "structure_Å": "C1 0.00 0.00 1.71; C2 0.14 -1.18 2.54; H3 -0.68 -1.72 3.01; C4 1.52 -1.27 3.01; H5 1.86 -1.92 3.82; C6 2.26 -0.24 2.40; H7 3.23 0.14 2.74; C8 1.36 0.55 1.51; H9 1.47 2.05 2.13; Pt(l) -1.69 0.90 0.96; Pt(l) 0.15 -1.75 0.34; Pt(l) 3.08 -2.12 1.20; Pt(l) 1.66 2.48 0.56; Pt(l) 2.09 -0.06 -0.48"}}, "doubts": ["Some of these results are doubtful; see the notes after them."], "notes_on_the_results": {"doubts": ["cyclo[CCHCHCHCH]* moves distant atoms of the slab or the layer by up to 0.53 Å, so its energy may include a change of the face itself.", "In rev-vdW-DF2 1 of 5 starts of cyclo[CCHCHCHCH]* didn't stay as they were. The lowest of those left the surface or changed its bonds, 0.47 eV above the given state.", "cyclo[CCCHCHCH]* moves distant atoms of the slab or the layer by up to 1.25 Å, so its energy may include a change of the face itself.", "H* moves distant atoms of the slab or the layer by up to 1.0 Å, so its energy may include a change of the face itself.", "The top moves distant atoms of the slab or the layer by up to 1.01 Å, so its energy may include a change of the face itself.", "The layer itself may not last. In rev-vdW-DF2 a structure of it in which one of the slab's atoms left its site lay 0.66 eV lower, and was set aside."]}, "run_times": ["a search for a fragment's layers with the learned potential PET-MAD (128 atoms): 9,086 s on 16 vCPUs (AMD EPYC).", "anneals by molecular dynamics, and relaxations with a learned potential, and not DFT (116 atoms): 107 s on one shared H100.", "relaxations with a learned potential, and not DFT (116 atoms): 4 s on one shared H100.", "rev-vdW-DF2 relaxation of a slab in our DFT code, 4 runs (116 atoms): 169 to 370 s each on 16 vCPUs (AMD EPYC, Intel Xeon).", "rev-vdW-DF2 single point on a slab in our DFT code, with a search for lower electronic states, 6 runs (116 to 125 atoms): 57 to 770 s each on 16 vCPUs (AMD EPYC, Intel Xeon).", "a search for a fragment's poses with the learned potential PET-MAD (125 atoms): 1,322 s on 16 vCPUs (AMD EPYC).", "a search for a step's saddles with the learned potential PET-MAD (125 atoms): 804 s on 16 vCPUs (AMD EPYC).", "rev-vdW-DF2 search for a saddle and its ends in our DFT code, with the learned potential PET-MAD choosing the steps (125 atoms): 2,201 s on 16 vCPUs (Intel Xeon).", "r²SCAN+rVV10 single point on a slab in our DFT code, with a search for lower electronic states, 3 runs (116 to 125 atoms): 233 to 333 s each on 16 vCPUs (AMD EPYC, Intel Xeon).", "optB88-vdW single point on a slab in our DFT code, with a search for lower electronic states, 3 runs (116 to 125 atoms): 55 to 162 s each on 16 vCPUs (AMD EPYC, Intel Xeon).", "RPBE single point on a slab in our DFT code, with a search for lower electronic states, 3 runs (116 to 125 atoms): 45 to 55 s each on 16 vCPUs (AMD EPYC).", "rev-vdW-DF2 force constants of an adsorbate by finite differences in our DFT code, 2 runs (125 atoms): 939 to 1,838 s each on 16 vCPUs (AMD EPYC, Intel Xeon)."]}